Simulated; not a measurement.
{"formula": "Co3GaAl3", "space_group": "R-3m", "property": "magnetic moments under pressure", "method": {"name": "r²SCAN, from cells of slightly less and more volume with the shape and atoms relaxed, at 0 K", "program": "dft", "known_error": "In our tests of r²SCAN on three strongly magnetic metals, the net moment's fall with pressure was within 12% of the measured one in two of them, but three times too small in YFe₂, and in 29 crystals whose d ln m/d ln V was 1 or more, another meta-GGA found no magnetic order in half, and typically differed by a factor of two in the rest."}, "notes": ["The remaining notes are on the crystal's structure and ground state.", "r²SCAN puts the magnetic metals Cr, Fe and Co too low in energy beside many of their compounds, so one that has been made can seem unstable, most of all where that element is among its competing phases.", "r²SCAN can give a metal moments that are too large, or that the real one lacks, and can choose the wrong order."], "caution": "Some of these results are doubtful; see the notes after them.", "values": {"log_moment_slope_with_log_volume": 2.85, "hydrostatic_bulk_modulus_GPa": 157}, "structure": {"cell": {"a": 7.969, "c": 4.896}, "sites": [["Co", "9d", 0.5, 0, 0.5], ["Ga", "3a", 0, 0, 0], ["Al", "9e", 0.5, 0, 0]], "relaxed_in": "r²SCAN", "starting_structure": "a calculated one from the Alexandria database"}, "ground_state": {"method": "r²SCAN", "program": "dft", "energy_above_hull_meV_per_atom": 111, "magnetic_order": "antiferromagnetic", "kind_of_order_is_decided_in_this_method": false}, "notes_on_the_results": {"notes": ["With 2% less and more volume (steps of 0.02 in ln V), and the shape and atoms relaxed, in the same magnetic order, the pressure changes by +3.28 and −3.00 GPa, which is a bulk modulus of 157 GPa. Each 1% of volume changes a by 0.32% and c by 0.35%.", "The integral of the spin density's size, which is 0.29 μB per atom, changes by −5.58% when squeezed and by +5.81% when stretched, so d ln m/d ln V is 2.85.", "Its elastic constants didn't settle whether the structure is mechanically stable, and these results are for it with its symmetry kept.", "The remaining notes are on the crystal's structure and ground state.", "The magnetic order is undecided, since the lowest states are too close to rank with confidence.", "In its magnetic order, a distortion strains the crystal by up to 1.2%, which is averaged out in the structure that is given."]}, "run_times": {"this_property": ["r²SCAN relaxation in a fixed cell, 7 runs (14 atoms, 500 k-points, spin-polarised, 1 step): 13 to 52 s each on 16 vCPUs, summing to 3.8 min."]}}